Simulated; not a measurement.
{"formula": "Rb3Tl3CoBr8", "space_group": "R-3m", "property": "relaxed structure and formation energy", "method": {"name": "r²SCAN+U+rVV10 (U = 2.3 eV on Co)", "program": "our DFT code", "known_error": "On oxides and halides with a U in our tests, it missed measured formation enthalpies by 0.03 eV per atom and volumes by 2% on average. Its competing phases and elements may have used any of our builds. Put on one zero, their energies agreed within 0.13 meV per atom in nine of ten, but about one magnetic run in fifty ended in another state."}, "notes": ["A learned potential took the relaxation's first steps, and DFT finished it. No distortion of lower symmetry was looked for, except any that an order of spins or orbitals brings, so the crystal may be unstable against one.", "The values with spin–orbit coupling rest on a further run, with no atom moved and the spins started along c. All the others leave it out. In our tests on six compounds, our DFT code and VASP differed by 0.01 eV per atom on average in the coupling's effect on the formation energy.", "The hull is built from a list of measured and predicted phases of these elements, in the same method. Most of those were relaxed by a learned potential and then loosely by DFT, which in a few left the potential's cell as it was.", "The energies of the metals with a U, and of O₂, F₂ and Cl₂, each have a shift that is fitted to measured formation enthalpies.", "A label such as Br1 counts that element's sites, in the structure's order.", "The formation energy is relative to bcc Rb, hcp Tl, Co's fitted energy and solid Br₂.", "Our list of phases has no other structure of this formula, so none was compared.", "In our tests on five chlorides and bromides, the gap in r²SCAN with a U was up to 1.5 eV too narrow.", "r²SCAN+U+rVV10 can choose the wrong magnetic order, or give one to a crystal that really has none."], "caution": "Some of these results are doubtful; see the notes after them.", "structure": {"cell": {"a": 9.463, "c": 22.345}, "sites": [["Rb", "9d", 0.5, 0, 0.5], ["Tl", "9e", 0.5, 0, 0], ["Co", "3b", 0, 0, 0.5], ["Br", "6c", 0, 0, 0.2522], ["Br", "18h", 0.1329, 0.8671, 0.5684]], "relaxed_in": "r²SCAN+U+rVV10 (U = 2.3 eV on Co)", "before_relaxation": {"source": "a calculated one from the Alexandria database", "space_group": "R-3m", "cell": {"a": 9.618, "c": 22.86}, "sites": [["Rb", "9d", 0.5, 0, 0.5], ["Tl", "9e", 0.5, 0, 0], ["Co", "3b", 0, 0, 0.5], ["Br", "6c", 0, 0, 0.2522], ["Br", "18h", 0.1306, 0.8694, 0.5674]]}}, "values": {"formation_energy_eV_per_atom": -1.258, "energy_above_hull_meV_per_atom": 73, "band_gap_eV": 2.66, "gap_is_direct": true, "least_direct_gap_eV": 2.66, "density_g_per_cm3": 4.51, "volume_Å3_per_atom": 38.51, "magnetic_order": "ferromagnetic", "kind_of_order_is_decided_in_this_method": false, "net_moment_μB_per_formula_unit": 3.0, "formation_energy_with_spin_orbit_eV_per_atom": -1.222, "band_gap_with_spin_orbit_eV": 2.59, "dimensions_of_bonding": 3, "is_polar": false, "nearest_neighbours_Å": {"Co–Br": 2.66, "Tl–Br": 3.28, "Rb–Br": 3.33}, "neighbours": {"Rb": "6 Br (2 at 3.33 and 4 at 3.41 Å) [RbBr₆ octahedron, angles 67 to 113°]", "Tl": "6 Br (2 at 3.28 and 4 at 3.33 Å) [TlBr₆ octahedron, angles 69 to 111°]", "Co": "6 Br at 2.66 Å [CoBr₆ octahedron]", "Br1": "3 Tl at 3.28 Å and 3 Rb at 3.33 Å", "Br2": "1 Co at 2.66 Å, 2 Tl at 3.33 Å and 2 Rb at 3.41 Å"}, "lowest_mixture_of_other_formulas": [{"formula": "Rb3CoBr5", "space_group": "I4/mcm", "share_of_atoms": 0.6, "formation_energy_eV_per_atom": -1.582, "structure_is_by_analogy": true}, {"formula": "TlBr", "space_group": "Pm-3m", "share_of_atoms": 0.4, "formation_energy_eV_per_atom": -0.954, "structure_is_from": "the Materials Project"}], "energy_above_that_mixture_meV_per_atom": 73}, "notes_on_the_results": {"notes": ["Another state ties with parallel spins, which are shown by convention.", "Through its 6 Br, Tl shares edges with 4 Tl and 2 Co. Through its 6 Br, Co shares edges with 6 Tl. That count leaves out Rb.", "The magnetic order is undecided, since the lowest states are too close to rank with confidence. The spins lie 9.2 Å or more apart and hardly couple, so they would be paramagnetic at all but the lowest temperatures.", "Occupations of the d shells' natural orbitals, out of 1 for each spin, with U = 2.3 eV on Co: Co, majority 1.00 × 5 and minority 1.00 × 2, 0.13 × 2, 0.03.", "The electrons with a U may settle in several states, and this is the lowest that a search found in this cell.", "The band gap is direct, at the zone-boundary point k = (0, 0, 1.5). Both edges of the gap belong to the minority spin. Here k is in the reciprocal axes of the conventional cell."]}, "run_times": {"relaxation_and_ground_state": ["The learned potential PET-OMat, first guess at the structure, which DFT may not use (15 atoms): 8 s on 4 vCPUs (AMD EPYC).", "Our DFT code, r²SCAN+U+rVV10 single point, 2 runs (15 atoms, 16 k-points, spin-polarised): 78 s to 1.8 min each on 4 vCPUs (Intel Xeon).", "Our DFT code, r²SCAN+U+rVV10 search for the lowest filling of the orbitals, 2 runs (15 atoms, 9 k-points, spin-polarised, light settings): 41 s to 2.2 min each on 4 vCPUs (Intel Xeon).", "Our DFT code, r²SCAN+U+rVV10 single point, 6 runs (15 atoms): from 13 s (2×2×2 k-mesh, spin-polarised, light settings) to 33 s (32 k-points, spin-polarised, light settings) on 4 vCPUs (Intel Xeon), summing to 2.0 min.", "Our DFT code, r²SCAN+U+rVV10 single point, 3 runs (30 atoms, spin-polarised, light settings): from 12 s to 22 s (both of those: 16 k-points) on 16 vCPUs (Intel Xeon), summing to 53 s.", "Our DFT code, r²SCAN+U+rVV10 relaxation, 3 runs (spin-polarised): from 14 s (15 atoms, 4×4×4 k-mesh, 2 steps) to 35 s (30 atoms, 32 k-points, 2 steps) on 16 vCPUs (Intel Xeon), summing to 68 s.", "Our DFT code, r²SCAN+U+rVV10 single point with band energies, 3 runs (15 atoms, spin-polarised): from 12 s (16 k-points, bands at 10 k-points) to 26 s (4×4×4 k-mesh, bands at 30 k-points) on 16 vCPUs (Intel Xeon), summing to 55 s.", "Our DFT code, r²SCAN+U+rVV10+SOC single point with band energies (15 atoms, 16 k-points, bands at 10 k-points): 31 s on 16 vCPUs (Intel Xeon).", "Together these used 88 vCPU-minutes."]}}